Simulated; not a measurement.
{"formula": "C14H12B2O4", "space_group": "P2_1/c", "property": "band gap under pressure", "method": {"name": "r²SCAN+rVV10, from cells of slightly less and more volume with the shape and atoms relaxed, at 0 K", "program": "dft", "known_error": "In our tests of r²SCAN on nine mostly stiff crystals without moments, the gap's dE/d ln V was on average 1.0 eV from the measured one and its dE/dP 7 meV per GPa, though a soft crystal's error per GPa can be many times that."}, "notes": ["Its molecules, chains or layers are only weakly bound to one another, so the modulus, and any slope per GPa, is rough.", "The remaining notes are on the crystal's structure and ground state.", "In a crystal of molecules, the gap in r²SCAN+rVV10 was typically 35 to 45% narrower than by G₀W₀ in our tests."], "caution": "Some of these results are doubtful; see the notes after them.", "structure": {"cell": {"a": 10.855, "b": 5.002, "c": 13.931, "beta": 126.52}, "sites": [["C", "4e", 0.0404, 0.0028, 0.0542], ["C", "4e", 0.1096, 0.6859, 0.7421], ["C", "4e", 0.1291, 0.0109, 0.1803], ["C", "4e", 0.1915, 0.6721, 0.865], ["C", "4e", 0.2339, 0.2189, 0.2454], ["C", "4e", 0.2935, 0.0382, 0.4308], ["C", "4e", 0.3132, 0.2313, 0.3681], ["H", "4e", 0.0287, 0.6536, 0.1925], ["H", "4e", 0.1725, 0.6743, 0.41], ["H", "4e", 0.2496, 0.1276, 0.6987], ["H", "4e", 0.3756, 0.6767, 0.603], ["H", "4e", 0.3916, 0.1037, 0.9161], ["H", "4e", 0.4921, 0.1879, 0.2076], ["B", "4e", 0.3775, 0.0655, 0.568], ["O", "4e", 0.395, 0.6461, 0.1384], ["O", "4e", 0.4311, 0.1893, 0.1199]], "relaxed_in": "r²SCAN+rVV10", "starting_structure": "a measured one from the Crystallography Open Database"}, "values": {"gap_slope_with_pressure_meV_per_GPa": -73.9, "gap_slope_with_log_volume_eV": 0.95, "least_direct_gap_slope_with_log_volume_eV": 0.77, "hydrostatic_bulk_modulus_GPa": 12.8}, "ground_state": {"method": "r²SCAN+rVV10", "program": "dft", "energy_above_hull_meV_per_atom": 229, "band_gap_eV": 2.63, "magnetic_order": "none"}, "notes_on_the_results": {"notes": ["With 2% less and more volume (steps of 0.02 in ln V), and the shape and atoms relaxed, the pressure changes by +0.28 and −0.23 GPa, which is a bulk modulus of 12.8 GPa. Each 1% of volume changes a by 0.81%, b by 0.12% and c by 0.19%, and the angles too.", "The r²SCAN+rVV10 gap changes by −19 meV when squeezed and by +19 meV when stretched, so dE/d ln V is 0.95 eV and dE/dP is −73.9 meV per GPa.", "The least direct gap changes by −16 meV when squeezed and by +15 meV when stretched, so its dE/d ln V is 0.77 eV and its dE/dP is −60.2 meV per GPa.", "A slope of under 1 eV in the volume is within the method's error, so even its sign is unsure.", "The remaining notes are on the crystal's structure and ground state.", "Its volume ends 6% smaller than in the measured structure from which it began. The calculation leaves out thermal and zero-point expansion."]}, "run_times": {"this_property": ["r²SCAN+rVV10 relaxation in a fixed cell, 9 runs (64 atoms, 72 k-points): from 29 s (3 steps) to 79 s (5 steps) on 16 vCPUs (Intel Xeon), summing to 8.3 min.", "r²SCAN+rVV10 single point with band energies, 3 runs (64 atoms, bands at 36 k-points): from 17 s (18 k-points) to 21 s (16 k-points) on 16 vCPUs (Intel Xeon), summing to 55 s.", "Together these used 2.5 vCPU-hours."]}}